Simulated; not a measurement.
{"formula": "Ta2Pd3Se8", "space_group": "Pbam", "property": "band gap under pressure", "method": {"name": "r²SCAN, from cells of slightly less and more volume with the shape and atoms relaxed, at 0 K", "program": "dft", "known_error": "In our tests of r²SCAN on nine mostly stiff crystals without moments, the gap's dE/d ln V was on average 1.0 eV from the measured one and its dE/dP 7 meV per GPa, though a soft crystal's error per GPa can be many times that."}, "notes": ["The slopes leave out spin–orbit coupling, which can change them."], "values": {"gap_slope_with_pressure_meV_per_GPa": -98.3, "gap_slope_with_log_volume_eV": 2.13, "least_direct_gap_slope_with_log_volume_eV": 1.33, "hydrostatic_bulk_modulus_GPa": 21.7}, "structure": {"cell": {"a": 11.053, "b": 15.456, "c": 3.583}, "sites": [["Pd", "2a", 0, 0, 0], ["Pd", "4g", 0.1406, 0.2782, 0], ["Ta", "4h", 0.2007, 0.8769, 0.5], ["Se", "4g", 0.0322, 0.8434, 0], ["Se", "4g", 0.2223, 0.9996, 0], ["Se", "4h", 0.0679, 0.3759, 0.5], ["Se", "4h", 0.2334, 0.7134, 0.5]], "relaxed_in": "r²SCAN", "starting_structure": "a calculated one from the Materials Project"}, "ground_state": {"method": "r²SCAN", "program": "dft", "energy_above_hull_meV_per_atom": 0, "band_gap_eV": 0.8, "band_gap_with_spin_orbit_eV": 0.78, "magnetic_order": "none"}, "notes_on_the_results": {"notes": ["With 2% less and more volume (steps of 0.02 in ln V), and the shape and atoms relaxed, the pressure changes by +0.47 and −0.40 GPa, which is a bulk modulus of 21.7 GPa. Each 1% of volume changes a by 0.59%, b by 0.30% and c by 0.11%.", "The r²SCAN gap changes by −42 meV when squeezed and by +43 meV when stretched, so dE/d ln V is 2.13 eV and dE/dP is −98.3 meV per GPa.", "The least direct gap changes by −27 meV when squeezed and by +26 meV when stretched, so its dE/d ln V is 1.33 eV and its dE/dP is −61.4 meV per GPa.", "The remaining notes are on the crystal's structure and ground state.", "At its size, the gap in r²SCAN is typically 20 to 40% too narrow, by our tests, and can be under half the real one."]}, "run_times": {"this_property": ["r²SCAN relaxation in a fixed cell, 6 runs (26 atoms, 72 k-points): from 39 s (3 steps) to 59 s (5 steps) on 16 vCPUs (AMD EPYC), summing to 4.8 min.", "r²SCAN single point with band energies, 3 runs (26 atoms, 40 k-points, bands at 31 k-points): 24 to 26 s each on 16 vCPUs (AMD EPYC), summing to 76 s.", "Together these used 97 vCPU-minutes."]}}